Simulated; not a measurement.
{"formula": "CsTi5Se8", "space_group": "C2/m", "property": "relaxed structure and formation energy", "method": {"name": "r²SCAN", "program": "dft", "known_error": "On compounds other than oxides and halides in our tests, it missed measured formation enthalpies by 0.06 eV per atom and volumes by 1.6% on average. Its competing phases and elements may have used any of our builds. Put on one zero, their energies agreed within 0.13 meV per atom in nine of ten, but about one magnetic run in fifty ended in another state."}, "notes": ["A learned potential took the relaxation's first steps, and DFT finished it. No distortion of lower symmetry was looked for, except any that an order of spins or orbitals brings, so the crystal may be unstable against one.", "The hull is built from a list of measured and predicted phases of these elements, in the same method. Most of those were relaxed by a learned potential and then loosely by DFT, which in a few left the potential's cell as it was.", "In our tests the cohesive energies of 22 transition metals missed by 0.4 eV per atom on average, and a compound carries its elements' errors in proportion.", "The states at the Fermi level are averaged over about 0.1 eV.", "A label such as Ti1 counts that element's sites, in the structure's order.", "The formation energy is relative to bcc Cs, ω-Ti (lower in r²SCAN than its usual form) and trigonal Se.", "Our list of phases has no other structure of this formula, so none was compared.", "Without a U, r²SCAN can turn an insulating sulfide or selenide with moments into a metal, as r²SCAN did GaV₄S₈ in our tests, though most such metals had no gap in HSE06 either.", "r²SCAN can give a metal moments that are too large, or that the real one lacks, and can choose the wrong order."], "caution": "Some of these results are doubtful; see the notes after them.", "structure": {"cell": {"a": 19.173, "b": 3.677, "c": 9.28, "beta": 104.27}, "sites": [["Cs", "2a", 0, 0, 0], ["Ti", "2d", 0, 0.5, 0.5], ["Ti", "4i", 0.1563, 0, 0.4971], ["Ti", "4i", 0.2086, 0, 0.8503], ["Se", "4i", 0.0736, 0, 0.6692], ["Se", "4i", 0.2592, 0, 0.3379], ["Se", "4i", 0.336, 0, 0.0045], ["Se", "4i", 0.4104, 0, 0.6707]], "relaxed_in": "r²SCAN", "before_relaxation": {"source": "a calculated one from the Materials Project", "space_group": "C2/m", "cell": {"a": 18.951, "b": 3.664, "c": 9.365, "beta": 104.47}, "sites": [["Cs", "2a", 0, 0, 0], ["Ti", "2d", 0, 0.5, 0.5], ["Ti", "4i", 0.1632, 0, 0.5003], ["Ti", "4i", 0.2076, 0, 0.8498], ["Se", "4i", 0.0748, 0, 0.6666], ["Se", "4i", 0.2562, 0, 0.3312], ["Se", "4i", 0.3367, 0, 0.0041], ["Se", "4i", 0.4097, 0, 0.6659]]}}, "values": {"formation_energy_eV_per_atom": -1.421, "energy_above_hull_meV_per_atom": 0, "cohesive_energy_eV_per_atom": 4.59, "band_gap_eV": 0.0, "states_at_fermi_level_per_eV_per_atom": 0.4, "unenhanced_sommerfeld_coefficient_mJ_per_K2_per_mol_of_atoms": 0.93, "density_g_per_cm3": 5.26, "volume_Å3_per_atom": 22.64, "magnetic_order": "antiferromagnetic", "kind_of_order_is_decided_in_this_method": false, "net_moment_μB_per_formula_unit": 0.0, "dimensions_of_bonding": 3, "is_polar": false, "nearest_neighbours_Å": {"Ti–Se": 2.51, "Cs–Se": 3.62}, "neighbours": {"Cs": "10 Se (4 at 3.62, 4 at 3.65 and 2 at 3.68 Å) and 2 Cs at 3.68 Å", "Ti1": "6 Se (4 at 2.60 and 2 at 2.61 Å) [TiSe₆ octahedron]", "Ti2": "6 Se at 2.51 to 2.74 Å and 1 Ti at 3.18 Å [TiSe₆ octahedron, angles 84 to 95°]", "Ti3": "6 Se at 2.51 to 2.72 Å and 3 Ti (1 at 3.18 and 2 at 3.38 Å) [TiSe₆ octahedron, angles 85 to 96°]", "Se1": "4 Ti (1 at 2.51, 2 at 2.60 and 1 at 2.72 Å) and 1 Cs at 3.68 Å", "Se2": "5 Ti (2 at 2.67, 2 at 2.71 and 1 at 2.74 Å)", "Se3": "3 Ti (1 at 2.51 and 2 at 2.55 Å) and 2 Cs at 3.65 Å", "Se4": "3 Ti (2 at 2.54 and 1 at 2.61 Å) and 2 Cs at 3.62 Å"}, "lowest_mixture_of_other_formulas": [{"formula": "CsTi12Se16", "space_group": "P-1", "share_of_atoms": 0.518, "formation_energy_eV_per_atom": -1.404, "structure_is_by_analogy": true}, {"formula": "CsTi2Se4", "space_group": "R-3m", "share_of_atoms": 0.25, "formation_energy_eV_per_atom": -1.44, "structure_is_from": "our own calculations"}, {"formula": "CsTi4Se8", "space_group": "C2/m", "share_of_atoms": 0.232, "formation_energy_eV_per_atom": -1.402, "structure_is_by_analogy": true}], "energy_above_that_mixture_meV_per_atom": -8}, "notes_on_the_results": {"notes": ["Through its 6 Se, Ti1 shares edges with 6 Ti, and corners with 4 Ti (Ti–Se–Ti 132°). Through its 6 Se, Ti2 shares a face with 1 Ti, edges with 6 Ti, and corners with 4 Ti (Ti–Se–Ti 129 to 131°). Through its 6 Se, Ti3 shares a face with 1 Ti, edges with 4 Ti, and corners with 6 Ti (Ti–Se–Ti 129 to 132°). That count leaves out Cs.", "The magnetic order is undecided, since the lowest states are too close to rank with confidence."]}, "run_times": {"relaxation_and_ground_state": ["r²SCAN single point (14 atoms, 40 k-points, spin-polarised): 28 s on 4 vCPUs (AMD EPYC).", "r²SCAN single point, 18 runs: from 10 s (14 atoms, 150 k-points, light settings) to 3.1 min (56 atoms, 60 k-points, spin-polarised, light settings) on 16 vCPUs (AMD EPYC), summing to 19 min.", "r²SCAN relaxation (14 atoms, 144 k-points, spin-polarised, 5 steps): 3.4 min on 16 vCPUs (AMD EPYC).", "r²SCAN relaxation, 6 runs (spin-polarised): from 34 s (14 atoms, 144 k-points, 5 steps) to 3.4 min (14 atoms, 432 k-points, 9 steps) on 16 vCPUs (AMD EPYC), summing to 11 min.", "r²SCAN single point, 4 runs (14 atoms, 150 k-points, spin-polarised, light settings): 69 s to 5.6 min each on 16 vCPUs (AMD EPYC), summing to 14 min.", "r²SCAN single point with band energies (28 atoms, 216 k-points, bands at 123 k-points, spin-polarised): 3.2 min on 16 vCPUs (AMD EPYC).", "Together these used 14 vCPU-hours."]}}